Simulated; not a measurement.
{"material": "amorphous Si₇₃La₁₅Ba₁₂ oxide", "family": "silicate glasses and oxynitrides", "design": {"base": "Si", "second": "La", "second_percent": 15, "third": "Ba", "third_percent": 12, "fourth": null, "fourth_percent": 0, "nitrogen": 0}, "nominal_atomic_percent": {"Ba": 4.28, "La": 5.35, "O": 64.35, "Si": 26.02}, "method": "One cell of this glass, which learned potentials quenched from the melt and DFT then relaxed. One cell's values scatter about the glass's. Springs kept the hot anions from pairing. So fast a quench leaves more disorder than a real glass has, and the composition may really crystallise or unmix. VASP then calculated the cells in r²SCAN+rVV10 at one k-point, without spin. A cell counts as relaxed if no force is over 0.15 eV/Å. A learned potential proposes how the ions follow a strain or a field, and directions in which it slides are pinned. That can leave one cell's modulus a fifth too high. The moduli are Voigt's averages, an upper bound. Neighbours are counted within 1.32 times the cation's usual distance to its three nearest anions, and their means are over the cations. The mean bond length averages each kind of bond's median. The formation energy is from the elements' crystals and molecules, whose runs had their own cutoff and k-meshes, with no correction. ε∞ and the Born charges are plain r²SCAN's. The spectrum is VASP's r²SCAN+U, with a U of 3 eV on La's 4f shell, in Dudarev's form. It is of independent electrons on a 2×2×2 mesh, with the empty bands raised by HSE06's shift from r²SCAN+U's levels. Tauc's line is fitted where α is 30,000 to 200,000 per cm, and no gap is given where it ends well below the cells' lowest transitions. The index is at 633 nm, from ε∞ in a finite field, with that spectrum's dispersion.", "check_against_measurements": {"summary": "Against measurements on dense films and bulk glasses of oxides and oxynitrides, this method's mean error, and its root-mean-square error in a change, were: density 1% low and 5% (45 cases); Young's modulus 18% low and 21% (29 cases); index 1% high and 3% (34 cases); dielectric constant κ 3% low and 37% (76 cases); Tauc gap 13% low and 23% (31 cases, and 1 with no value). Over amorphous materials of all sorts, they were 1% high and 2% for 50 bond lengths, and 1% high and 13% for 53 coordination numbers. No formation energy or thermal conductivity was compared. Those cases had no U on La, so the Tauc gap and the index with it haven't been compared with measurements.", "properties": {"density": {"bar": "met", "least_change_taken_as_resolved": "12%"}, "Young's modulus": {"bar": "missed, with an error in a change of 21% (23% among films), against a bar of 11% and 64% for predicting no change", "least_change_taken_as_resolved": "26%"}, "refractive index": {"bar": "missed, with an error in a change of 4.1% among films, against a bar of 3.5% and 19% for predicting no change", "least_change_taken_as_resolved": "7%"}, "dielectric constant κ": {"bar": "missed, with an error in a change of 37% (45% among films), against a bar of 15% and 90% for predicting no change", "least_change_taken_as_resolved": "57%"}, "Tauc gap": {"bar": "missed, with an error in a change of 23%, against a bar of 9% and 39% for predicting no change", "least_change_taken_as_resolved": "26%"}, "mean bond length": {"bar": "missed, with an error in a change of 2.7% among films, against a bar of 2% and 22% for predicting no change", "least_change_taken_as_resolved": "4%"}, "mean coordination number": {"bar": "missed, with an error in a change of 13% (15% among films), against a bar of 10% and 69% for predicting no change", "least_change_taken_as_resolved": "17%"}}}, "atoms_in_the_cell": {"Ba": 4, "La": 6, "O": 65, "Si": 26}, "density_g_per_cm3": 3.483, "youngs_modulus_gpa": 61.065, "mean_coordination": 4.889, "mean_bond_length_angstrom": 2.038, "formation_energy_ev_per_atom": -3.192, "static_dielectric_constant": 7.784, "refractive_index": 1.627, "tauc_gap_ev": 6.805, "bulk_modulus_gpa": 35.691, "shear_modulus_gpa": 25.133, "electronic_dielectric_constant": 2.606, "hse06_gap_between_levels_at_gamma_ev": 6.222, "failures": [], "structure_from_the_learned_potential": {"cubic_cell_side_angstrom": 11.528, "positions_angstrom": {"Ba": [[11.077, 3.472, 0.604], [10.538, 0.239, 6.904], [7.389, 2.678, 5.624], [5.262, 10.113, 0.291]], "La": [[8.683, 6.773, 10.232], [6.315, 10.178, 4.7], [2.939, 0.532, 5.741], [6.116, 4.325, 2.448], [4.049, 2.187, 11.166], [7.885, 2.214, 9.75]], "O": [[1.09, 3.148, 2.967], [8.386, 0.333, 2.415], [5.514, 8.752, 9.117], [0.799, 1.728, 5.298], [1.304, 10.433, 6.086], [3.369, 0.052, 10.44], [11.152, 7.969, 3.972], [7.245, 7.494, 5.64], [3.747, 6.678, 5.057], [4.53, 11.26, 3.847], [8.738, 0.559, 4.973], [1.3, 0.828, 8.699], [10.565, 3.657, 4.547], [10.136, 9.144, 10.053], [7.068, 6.66, 3.091], [1.822, 2.644, 10.595], [8.938, 5.722, 4.814], [1.786, 5.745, 11.386], [6.389, 4.957, 4.797], [2.378, 8.035, 6.769], [1.916, 5.656, 8.73], [0.309, 9.069, 8.112], [11.155, 4.838, 7.668], [2.674, 10.142, 8.297], [3.867, 1.163, 7.756], [1.529, 6.248, 3.713], [8.692, 8.59, 3.219], [7.671, 9.59, 9.898], [5.501, 5.765, 0.722], [6.044, 6.172, 9.66], [3.502, 3.476, 1.606], [9.203, 0.075, 9.185], [4.384, 0.746, 1.413], [8.506, 4.009, 2.831], [6.307, 2.229, 8.064], [0.985, 10.422, 10.294], [5.769, 0.488, 6.131], [0.575, 7.379, 1.551], [6.941, 0.649, 0.044], [3.939, 4.688, 10.274], [5.791, 2.131, 3.272], [9.16, 10.793, 0.242], [6.205, 3.648, 10.889], [6.001, 11.268, 8.695], [9.421, 8.94, 5.747], [10.362, 10.481, 3.788], [1.705, 3.234, 7.894], [9.31, 2.747, 7.503], [7.934, 7.663, 0.74], [4.627, 9.115, 5.83], [4.671, 6.934, 7.458], [10.654, 1.458, 3.19], [3.635, 7.187, 9.94], [0.812, 7.86, 10.455], [10.658, 6.009, 11.297], [6.324, 9.127, 2.43], [9.147, 1.937, 0.315], [8.711, 7.369, 7.963], [1.773, 5.181, 6.108], [3.193, 1.789, 3.596], [11.111, 2.815, 9.353], [10.667, 5.598, 2.798], [7.359, 9.514, 7.205], [3.242, 4.34, 4.065], [9.091, 4.453, 9.469]], "Si": [[7.369, 6.197, 4.646], [1.159, 2.384, 9.176], [0.203, 6.811, 3.02], [1.663, 9.393, 7.238], [2.738, 3.233, 2.976], [9.077, 10.403, 10.217], [9.918, 8.976, 4.168], [7.487, 8.031, 2.225], [3.911, 7.765, 6.253], [4.966, 7.244, 8.997], [9.627, 4.715, 3.718], [2.565, 5.629, 4.77], [8.288, 8.205, 6.705], [6.653, 9.811, 8.643], [0.063, 2.459, 4.098], [10.121, 3.794, 8.402], [0.502, 6.754, 0.058], [4.597, 1.088, 2.962], [9.511, 0.35, 3.589], [5.478, 5.084, 10.827], [2.196, 11.182, 9.468], [0.197, 9.139, 9.736], [5.446, 0.933, 7.652], [1.249, 4.757, 7.561], [2.759, 5.805, 10.091], [8.373, 0.61, 0.8]]}}, "structure_relaxed_by_dft": {"cubic_cell_side_angstrom": 11.455, "positions_angstrom": {"Ba": [[11.07, 3.38, 0.579], [10.446, 0.214, 6.867], [7.289, 2.715, 5.618], [5.191, 9.933, 0.333]], "La": [[8.643, 6.724, 10.163], [6.329, 10.169, 4.712], [2.904, 0.467, 5.715], [6.05, 4.316, 2.431], [4.086, 2.094, 11.071], [7.853, 2.218, 9.678]], "O": [[1.088, 3.155, 2.964], [8.269, 0.358, 2.421], [5.448, 8.711, 9.024], [0.783, 1.708, 5.277], [1.247, 10.306, 5.997], [3.369, 11.433, 10.359], [11.203, 7.987, 3.989], [7.18, 7.526, 5.584], [3.787, 6.682, 4.962], [4.497, 11.163, 3.853], [8.609, 0.534, 4.967], [1.263, 0.775, 8.619], [10.524, 3.697, 4.574], [10.056, 9.054, 10.035], [7.044, 6.641, 3.06], [1.856, 2.593, 10.484], [8.863, 5.724, 4.84], [1.78, 5.662, 11.335], [6.299, 4.975, 4.79], [2.345, 7.917, 6.693], [1.879, 5.581, 8.671], [0.258, 8.955, 8.037], [11.09, 4.79, 7.524], [2.633, 10.02, 8.2], [3.779, 1.124, 7.769], [1.577, 6.194, 3.63], [8.762, 8.491, 3.151], [7.598, 9.513, 9.864], [5.39, 5.789, 0.741], [6.014, 6.139, 9.615], [3.476, 3.408, 1.548], [9.151, 0.061, 9.156], [4.335, 0.666, 1.406], [8.442, 4.009, 2.867], [6.178, 2.292, 8.094], [0.973, 10.317, 10.216], [5.697, 0.565, 6.117], [0.582, 7.374, 1.528], [6.845, 0.645, 0.023], [3.931, 4.625, 10.183], [5.751, 2.1, 3.233], [9.07, 10.719, 0.289], [6.203, 3.654, 10.916], [5.977, 11.24, 8.663], [9.387, 8.92, 5.702], [10.311, 10.476, 3.755], [1.716, 3.179, 7.776], [9.23, 2.7, 7.431], [7.854, 7.653, 0.705], [4.593, 9.114, 5.862], [4.655, 6.854, 7.39], [10.524, 1.522, 3.191], [3.592, 7.127, 9.866], [0.799, 7.743, 10.35], [10.577, 5.917, 11.277], [6.362, 9.133, 2.481], [9.063, 1.933, 0.323], [8.671, 7.332, 7.9], [1.842, 5.144, 6.03], [3.161, 1.758, 3.575], [11.06, 2.802, 9.252], [10.586, 5.634, 2.817], [7.346, 9.506, 7.174], [3.31, 4.318, 3.987], [9.043, 4.44, 9.365]], "Si": [[7.298, 6.197, 4.625], [1.176, 2.343, 9.068], [0.242, 6.808, 3.008], [1.61, 9.268, 7.151], [2.735, 3.202, 2.939], [9.004, 10.317, 10.193], [9.927, 8.954, 4.138], [7.491, 8.008, 2.216], [3.903, 7.726, 6.204], [4.928, 7.191, 8.929], [9.566, 4.733, 3.736], [2.623, 5.606, 4.694], [8.253, 8.188, 6.655], [6.601, 9.773, 8.601], [0.052, 2.479, 4.099], [10.066, 3.767, 8.294], [0.496, 6.678, 0.066], [4.56, 1.047, 2.943], [9.405, 0.387, 3.581], [5.43, 5.067, 10.789], [2.188, 11.067, 9.377], [0.179, 9.038, 9.662], [5.366, 0.971, 7.65], [1.263, 4.707, 7.455], [2.733, 5.732, 10.022], [8.263, 0.616, 0.806]]}}, "run_times": ["melt and quench on the learned potential PET-MAD-S 1.6 (with VASP's single points, to correct its pressure), 6 runs (98 to 101 atoms): 6,065 to 8,910 s each on 4 vCPUs (AMD EPYC).", "r²SCAN+rVV10 relaxation in VASP, 6 runs (98 to 101 atoms): 272 to 2,309 s each on 16 vCPUs (AMD EPYC, Intel Xeon).", "r²SCAN response to a field in VASP, 4 runs (98 to 101 atoms): 1,168 to 2,455 s each on 16 vCPUs (AMD EPYC, Intel Xeon).", "r²SCAN response to a field in VASP (again, by damped steps, as the Born charges had missed their sum rule), 2 runs (101 atoms): 1,863 to 2,414 s each on 16 vCPUs (AMD EPYC).", "r²SCAN+rVV10 force constants in VASP, 4 runs (98 to 101 atoms): 621 to 1,215 s each on 16 vCPUs (AMD EPYC, Intel Xeon).", "r²SCAN+rVV10 elastic constants in VASP, 6 runs (98 to 101 atoms): 965 to 2,016 s each on 16 vCPUs (AMD EPYC, Intel Xeon).", "HSE06 levels in VASP, 4 runs (98 to 101 atoms): 299 to 773 s each on 16 vCPUs (AMD EPYC, Intel Xeon).", "r²SCAN+U levels in VASP, 4 runs (98 to 101 atoms): 160 to 223 s each on 4 vCPUs (AMD EPYC).", "r²SCAN+U optical spectrum in VASP, 4 runs (98 to 101 atoms): 625 to 1,181 s each on 16 vCPUs (AMD EPYC, Intel Xeon)."]}